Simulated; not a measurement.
{"formula": "Ge", "crystal": "Ge", "space_group": "Fd-3m", "property": "how much a point defect lowers the lattice thermal conductivity", "of": {"defect": "Ti on Ge's site", "site": "8a (0.125, 0.125, 0.125)", "charge": 0, "unpaired_electrons": 0, "guest's_distance_from_that_site_in_r²SCAN_Å": 0.0, "masses_amu": {"Ti": 47.9, "Ge": 72.6}, "1e20_per_cm3_as_percent_of_the_atoms": 0.23}, "series": ["Defects on Ge's site in Ge, at a charge of 0, as scatterers of heat", "Ti on Ge's site in Ge, at each charge, as a scatterer of heat", "Ti on Ge's site in different crystals, at a charge of 0, as a scatterer of heat"], "method": {"programs": "VASP 6.6.1 for the forces, phono3py 4.13 for three-phonon scattering and the Boltzmann equation, FourPhonon 1.3 for four-phonon scattering, and our own scripts for the sum over the three lowest branches, isotope scattering (by Tamura's formula), relaxations, force constants and T-matrix", "steps": ["The defect's spin and starting structure were taken from a separate search of ours in VASP, among several structures. By that search's energies in r²SCAN, set against HSE06's band edges, this is its stable charge for Fermi levels from 0 to 0.55 eV above the valence-band top, in a gap of 0.76 eV.", "It was relaxed in r²SCAN in supercells of 64 and 216 sites, and from r²SCAN's structure in HSE06 and in PBEsol in 64, each at that method's own lattice constants. Since one k-point can distort a defect in the small supercell, r²SCAN relaxed it there with 4 symmetric ones, and the force that one alone then leaves was taken out of the other two methods' relaxations. Its distances and stretching constants are given for the large supercell in r²SCAN, and for the small one in the other two.", "In each of those, force constants were calculated for the guest and its first neighbours, and for any far-moved or spin-bearing atoms and their neighbours, by moves of ±0.02 Å, with symmetry used for equivalent atoms. In r²SCAN's small supercell that was done for the nearest 17 atoms, out to about the second neighbours, and every method takes the outer ones' part from there. HSE06 and PBEsol take the change from the small supercell to the large one from r²SCAN. Further out, to about 11 Å, the change in the force constants comes from the defect's strain and the pure crystal's third-order constants.", "Each phonon's rate of scattering is the T-matrix's, which holds to all orders for one defect in an endless crystal (after Mingo and others, 2010). It's averaged over the defect's orientations, multiplied by the concentration, and added to the phonon's other rates. A rate that is given for a frequency is a weighted mean over the phonons within about 12% of it, each scaled to it as the fourth power (or within about 20% and as the square, for the pure crystal's). So near a sharp resonance it can be far from the rate at that very frequency. Mass and bonds interfere, so their separate parts don't add up to the whole. A resonance here is a frequency at which one scattering channel's phase shift rises through an odd multiple of π/2, where that channel scatters as strongly as it can. It may be sharp or very broad, and is counted only if the shift goes on by at least 0.1π before it falls back. The shifts are found with the crystal's spectrum smoothed over about 0.2% of its highest frequency, so a resonance that needs a sharper feature of that spectrum, such as a flat band's edge, isn't counted. In 200 tests on coarser grids of frequencies and wavevectors, 96% gave the same result within 3%. In the others the lowest resonance moved by up to 60%, or was found on only one grid.", "The pure crystal was relaxed in each method, at 0 K and with no thermal expansion. HSE06's was relaxed in r²SCAN with the hybrid's change in the forces and stress added, as found in a supercell of 64 atoms.", "Its harmonic force constants come from moving each atom by ±0.02 Å, in r²SCAN in a supercell of 216 atoms. HSE06's and PBEsol's are those, plus the method's own difference from r²SCAN in 64 atoms. Each supercell has one k-point, away from Γ, and a cutoff of 420 eV. The host's Ge has its d shell in the PAW core.", "Its third- and fourth-order constants were fitted to the forces in small, randomly shaken supercells, in r²SCAN and in PBEsol. HSE06 has no fit of its own. It takes r²SCAN's, with the third order multiplied by 1.01, the ratio of the two methods' cubic forces in one shaken supercell.", "The conductivity is the lattice's alone, with three-phonon, four-phonon and natural isotope scattering, and is a mean over directions unless one is named. Relaxation times were summed over a mesh of 29,791 wavevectors, except in the three lowest branches, which our own script summed over 6,000 distinct ones that crowd towards Γ. There the three- and four-phonon rates are interpolated, with the three-phonon ones near Γ calculated on meshes two and four times as fine. For longer waves than were calculated, both are taken to fall as the square of the frequency. What the full solution of the Boltzmann equation adds to the relaxation times' result was taken from a mesh of 9,261 wavevectors, and the tunnelling between branches was added."], "known_error": "This method missed our pass mark against measurements at 300 K. For 11 impurities that give few free carriers, r²SCAN's added thermal resistivity is typically off by a factor of 1.6, either way, where the mark was 1.5. The worst three are off by 2.5 to 3, and the conductivity itself typically by 22%. Of 21 pairs of their samples that differ clearly, 15 are in the right order. A twelfth impurity gave no result. The change in the force constants is cut off beyond the nearest atoms, in every method alike. Against r²SCAN's own forces for a frozen sound wave, on ten dopants, that put the bonds' part of the scattering off by about 10% in the middle of the acoustic band, and by a typical factor of 1.5 (2.7 at worst) at the lowest frequencies tested, either way. Against published calculations of 12 defects, r²SCAN's added resistivity is within 40% for nine. For three shallow dopants it's about two to four times smaller than theirs, which we haven't explained."}, "results": {"r²SCAN": {"mean_conductivity_at_300_K_W_per_m_K": {"pure": 57.9, "1e17 per cm³": 57.8, "1e18 per cm³": 57.0, "1e19 per cm³": 50.9, "1e20 per cm³": 32.5, "1e21 per cm³": 12.6}, "defects_per_cm3_that_lower_it_by": {"a tenth": 7.8e+18, "half": 1.4e+20}, "with_1e20_defects_per_cm3": {"fall_at_300_K_percent": 44, "added_thermal_resistivity_at_300_K_m_K_per_kW": 14, "conductivity_at_300_K_with_part_of_the_scattering_W_per_m_K": {"the change of mass alone": 55.7, "the change of the bonds alone": 32.4}, "other_conductivities_W_per_m_K": {"at 200 K": {"pure": 90.7, "with_defects": 44.1}, "at 400 K": {"pure": 42.4, "with_defects": 26.0}, "at 600 K": {"pure": 27.0, "with_defects": 18.5}, "with boundaries that limit free paths to 20 nm, at 300 K": {"pure": 8.64, "with_defects": 6.69}, "with boundaries that limit free paths to 100 nm, at 300 K": {"pure": 19.9, "with_defects": 12.4}, "with boundaries that limit free paths to 1000 nm, at 300 K": {"pure": 37.5, "with_defects": 20.0}}, "below_which_half_of_the_heat_is_carried_by_relaxation_times_at_300_K": {"frequency_THz": {"pure": 1.7}, "free_path_nm": {"pure": 270}}, "mean_scattering_rates_of_phonons_at_300_K_per_ns": {"0.5 THz": {"by_the_defects": 0.11, "by_their_mass_alone": 0.0013, "by_their_bonds_alone": 0.11, "in_the_pure_crystal": 0.72}, "1 THz": {"by_the_defects": 2.2, "by_their_mass_alone": 0.022, "by_their_bonds_alone": 2.1, "in_the_pure_crystal": 3.2}, "1.5 THz": {"by_the_defects": 20, "by_their_mass_alone": 0.14, "by_their_bonds_alone": 21, "in_the_pure_crystal": 8.7}, "2 THz": {"by_the_defects": 120, "by_their_mass_alone": 1.0, "by_their_bonds_alone": 140, "in_the_pure_crystal": 21}, "3 THz": {"by_the_defects": 66, "by_their_mass_alone": 4.7, "by_their_bonds_alone": 68, "in_the_pure_crystal": 58}, "4 THz": {"by_the_defects": 10, "by_their_mass_alone": 3.1, "by_their_bonds_alone": 10, "in_the_pure_crystal": 55}}}, "lowest_resonance": "none up to 5 THz, below which over 90% of the pure crystal's heat is carried", "the_guest's_neighbours": [{"to": "4 Ge", "distance_Å": 2.52, "stretching_constant_eV_per_Å2": 7.5}], "Ge's_neighbours_in_the_pure_crystal": [{"to": "4 Ge", "distance_Å": 2.46, "stretching_constant_eV_per_Å2": 6.8}], "principal_stiffnesses_against_moving_that_atom_alone_eV_per_Å2": {"Ti": [11.0, 11.0, 11.0], "Ge in the pure crystal": [11.7, 11.7, 11.7]}}, "HSE06": {"mean_conductivity_at_300_K_W_per_m_K": {"pure": 63.6, "1e17 per cm³": 63.5, "1e18 per cm³": 62.5, "1e19 per cm³": 55.2, "1e20 per cm³": 34.6, "1e21 per cm³": 13.2}, "defects_per_cm3_that_lower_it_by": {"a tenth": 6.9e+18, "half": 1.3e+20}, "with_1e20_defects_per_cm3": {"fall_at_300_K_percent": 46, "added_thermal_resistivity_at_300_K_m_K_per_kW": 13, "conductivity_at_300_K_with_part_of_the_scattering_W_per_m_K": {"the change of mass alone": 61.1, "the change of the bonds alone": 34.5}, "other_conductivities_W_per_m_K": {"at 200 K": {"pure": 99.6, "with_defects": 46.8}, "at 400 K": {"pure": 46.5, "with_defects": 27.7}, "at 600 K": {"pure": 29.7, "with_defects": 19.9}, "with boundaries that limit free paths to 20 nm, at 300 K": {"pure": 8.86, "with_defects": 6.82}, "with boundaries that limit free paths to 100 nm, at 300 K": {"pure": 20.7, "with_defects": 12.7}, "with boundaries that limit free paths to 1000 nm, at 300 K": {"pure": 39.8, "with_defects": 20.6}}, "below_which_half_of_the_heat_is_carried_by_relaxation_times_at_300_K": {"frequency_THz": {"pure": 1.7}, "free_path_nm": {"pure": 320}}, "mean_scattering_rates_of_phonons_at_300_K_per_ns": {"0.5 THz": {"by_the_defects": 0.11, "by_their_mass_alone": 0.0012, "by_their_bonds_alone": 0.11, "in_the_pure_crystal": 0.64}, "1 THz": {"by_the_defects": 2.2, "by_their_mass_alone": 0.021, "by_their_bonds_alone": 2.2, "in_the_pure_crystal": 2.8}, "1.5 THz": {"by_the_defects": 21, "by_their_mass_alone": 0.13, "by_their_bonds_alone": 21, "in_the_pure_crystal": 8.0}, "2 THz": {"by_the_defects": 140, "by_their_mass_alone": 0.92, "by_their_bonds_alone": 150, "in_the_pure_crystal": 18}, "3 THz": {"by_the_defects": 67, "by_their_mass_alone": 4.8, "by_their_bonds_alone": 69, "in_the_pure_crystal": 58}, "4 THz": {"by_the_defects": 15, "by_their_mass_alone": 4.2, "by_their_bonds_alone": 15, "in_the_pure_crystal": 53}}}, "lowest_resonance": "none up to 5 THz, below which over 90% of the pure crystal's heat is carried", "the_guest's_neighbours": [{"to": "4 Ge", "distance_Å": 2.52, "stretching_constant_eV_per_Å2": 7.6}], "Ge's_neighbours_in_the_pure_crystal": [{"to": "4 Ge", "distance_Å": 2.46, "stretching_constant_eV_per_Å2": 7.2}], "principal_stiffnesses_against_moving_that_atom_alone_eV_per_Å2": {"Ti": [10.8, 10.8, 10.8], "Ge in the pure crystal": [12.1, 12.1, 12.1]}}, "PBEsol": {"mean_conductivity_at_300_K_W_per_m_K": {"pure": 48.4, "1e17 per cm³": 48.3, "1e18 per cm³": 47.2, "1e19 per cm³": 40.4, "1e20 per cm³": 24.3, "1e21 per cm³": 9.35}, "defects_per_cm3_that_lower_it_by": {"a tenth": 4.9e+18, "half": 1e+20}, "with_1e20_defects_per_cm3": {"fall_at_300_K_percent": 50, "added_thermal_resistivity_at_300_K_m_K_per_kW": 21, "conductivity_at_300_K_with_part_of_the_scattering_W_per_m_K": {"the change of mass alone": 46.9, "the change of the bonds alone": 24.2}, "other_conductivities_W_per_m_K": {"at 200 K": {"pure": 77.1, "with_defects": 32.7}, "at 400 K": {"pure": 35.0, "with_defects": 19.4}, "at 600 K": {"pure": 21.8, "with_defects": 13.8}, "with boundaries that limit free paths to 20 nm, at 300 K": {"pure": 7.3, "with_defects": 5.47}, "with boundaries that limit free paths to 100 nm, at 300 K": {"pure": 16.0, "with_defects": 9.51}, "with boundaries that limit free paths to 1000 nm, at 300 K": {"pure": 30.3, "with_defects": 14.7}}, "below_which_half_of_the_heat_is_carried_by_relaxation_times_at_300_K": {"frequency_THz": {"pure": 1.4}, "free_path_nm": {"pure": 370}}, "mean_scattering_rates_of_phonons_at_300_K_per_ns": {"0.5 THz": {"by_the_defects": 0.25, "by_their_mass_alone": 0.0016, "by_their_bonds_alone": 0.25, "in_the_pure_crystal": 0.77}, "1 THz": {"by_the_defects": 6.3, "by_their_mass_alone": 0.029, "by_their_bonds_alone": 6.4, "in_the_pure_crystal": 3.5}, "1.5 THz": {"by_the_defects": 130, "by_their_mass_alone": 0.23, "by_their_bonds_alone": 140, "in_the_pure_crystal": 12}, "2 THz": {"by_the_defects": 120, "by_their_mass_alone": 1.7, "by_their_bonds_alone": 120, "in_the_pure_crystal": 34}, "3 THz": {"by_the_defects": 69, "by_their_mass_alone": 5.4, "by_their_bonds_alone": 69, "in_the_pure_crystal": 80}, "4 THz": {"by_the_defects": 6.2, "by_their_mass_alone": 1.1, "by_their_bonds_alone": 6.9, "in_the_pure_crystal": 99}}}, "lowest_resonance": {"frequency_THz": 1.8}, "the_guest's_neighbours": [{"to": "4 Ge", "distance_Å": 2.51, "stretching_constant_eV_per_Å2": 7.3}], "Ge's_neighbours_in_the_pure_crystal": [{"to": "4 Ge", "distance_Å": 2.47, "stretching_constant_eV_per_Å2": 6.6}], "principal_stiffnesses_against_moving_that_atom_alone_eV_per_Å2": {"Ti": [10.3, 10.3, 10.3], "Ge in the pure crystal": [10.9, 10.9, 10.9]}}}, "agreement": "At 300 K, 1e20 of these defects per cm³ lower the mean conductivity by 44% in r²SCAN, 46% in HSE06 and 50% in PBEsol. So the methods roughly agree on the added resistivity, whose largest value is 1.56 times the smallest. Beside that of the Ge that it replaces, the guest's mean stiffness is 6% lower in r²SCAN, 11% lower in HSE06 and 6% lower in PBEsol. In every method the change of the bonds alone scatters more than that of mass. The lowest resonance is at 1.8 THz in PBEsol, but r²SCAN and HSE06 have none in the range that was searched.", "structure": {"host": {"cell_in_Å": {"r²SCAN": {"a": 5.68}, "HSE06": {"a": 5.675}, "PBEsol": {"a": 5.701}}, "sites_in_r²SCAN": [["Ge", "8a", 0.125, 0.125, 0.125]], "origin_choice": 2, "starting_structure": "a measured one from the Crystallography Open Database"}, "the_guest's_place_in_r²SCAN_as_fractions_of_the_cell": [0.125, 0.125, 0.125], "nearby_atoms_in_r²SCAN_in_Å_from_the_guest_with_x_along_a_and_y_in_the_plane_of_a_and_b": [["Ti", 0.0, 0.0, 0.0], ["Ge", 1.45, -1.45, 1.46], ["Ge", 1.45, 1.46, -1.45], ["Ge", -1.46, 1.46, 1.46], ["Ge", -1.46, -1.45, -1.45], ["Ge", -0.01, 2.86, 2.86], ["Ge", -0.01, -2.86, -2.86], ["Ge", -2.86, -2.86, -0.01], ["Ge", -2.86, 0.01, 2.86], ["Ge", 2.86, 2.86, -0.01], ["Ge", 2.86, 0.01, -2.86], ["Ge", 0.01, 2.86, -2.86], ["Ge", -2.86, -0.01, -2.86], ["Ge", -2.86, 2.86, 0.01], ["Ge", 0.01, -2.86, 2.86], ["Ge", 2.86, -2.86, 0.01], ["Ge", 2.86, -0.01, 2.86]]}, "notes": {"on all the methods": ["These values are for this defect alone, spread at random, with no clusters or precipitates. The higher concentrations may be far more than the crystal can dissolve.", "Spin–orbit coupling is left out.", "In r²SCAN, the added resistivity at 1e20 per cm³ changes by 2.1% without the finest mesh of wavevectors, by relaxation times, and by 6.6% if the second neighbours' own force constants come from the strain alone.", "In the small supercell, one k-point leaves a force of up to 0.11 eV/Å in r²SCAN on the structure that was relaxed with several. So the defect feels its periodic images strongly there, and the other methods' differences from r²SCAN are less sure.", "The pure crystal's band gap closes, or nearly so, at Γ in PBEsol. The supercells' k-points avoid Γ, and have a gap.", "The pure crystal's own force constants and scattering rates were calculated once beforehand, in 178 core-hours, which the runs below leave out."], "on r²SCAN": ["Left free, it lost some of the symmetry of r²SCAN's structure in the small supercell, but gained only 2 meV by that. The single k-point lacks that symmetry too and is the likely cause, so it was relaxed again with the symmetry held, and that is the structure used."], "on PBEsol": ["Left free, it lost some of the symmetry of r²SCAN's structure in the small supercell, but gained only 1 meV by that. The single k-point lacks that symmetry too and is the likely cause, so it was relaxed again with the symmetry held, and that is the structure used."]}, "run_times": ["r²SCAN relaxation in VASP, 3 runs (64 to 216 atoms): 351 to 1,074 s each on 32 vCPUs (AMD EPYC, Intel Xeon).", "r²SCAN relaxation in VASP (64 atoms): 100 s on 16 vCPUs (AMD EPYC).", "r²SCAN force constants in VASP (64 atoms): 777 s on 16 vCPUs (AMD EPYC).", "the change in the force constants, and the supercell's stability, 8 runs: 2 to 3 s each on 4 vCPUs (AMD EPYC, Intel Xeon).", "r²SCAN force constants in VASP, 2 runs (216 atoms): 1,083 to 1,266 s each on 32 vCPUs (Intel Xeon).", "the change in the force constants, matched between the supercells, 3 runs: 2 s each on 4 vCPUs (Intel Xeon).", "the T-matrix, and the Boltzmann equation in phono3py, 3 runs: 292 to 401 s each on 16 vCPUs (AMD EPYC, Intel Xeon).", "the scattering's phase shifts, for any resonances, 3 runs: 80 to 91 s each on 16 vCPUs (AMD EPYC).", "HSE06 relaxation in VASP (64 atoms): 477 s on 16 vCPUs (AMD EPYC).", "HSE06 force constants in VASP (64 atoms): 1,324 s on 16 vCPUs (Intel Xeon).", "PBEsol relaxation in VASP, 2 runs (64 atoms): 103 to 113 s each on 16 vCPUs (AMD EPYC, Intel Xeon).", "PBEsol force constants in VASP (64 atoms): 244 s on 16 vCPUs (AMD EPYC)."]}